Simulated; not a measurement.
{"material": "SrSnO₃/KTa₀.₇₅Sb₀.₂₅O₃ on SrSnO₃(001)", "family": "junctions of perovskite oxides", "design": {"substrate": "SrSnO3", "face": "001", "first": "SrSnO3", "second": "KTa0.75Sb0.25O3"}, "junction": "SrSnO₃/KTa₀.₇₅Sb₀.₂₅O₃ on SrSnO₃(001)", "structure": "perovskite", "substrate": "SrSnO₃", "face": "(001)", "method": {"program": "dft", "version": "0.2.0 for most permittivities and relaxations of superlattices", "settings": "PAW at 520 eV. Each layer is relaxed in r²SCAN as a strained bulk crystal. Its band edges are those of a dielectric-dependent hybrid, which is PBE0 with its share of exact exchange set once to the inverse of the layer's electronic permittivity in r²SCAN. r²SCAN adds the shifts from a finer k-mesh and from spin–orbit coupling. The potentials at the atoms of an r²SCAN superlattice line up the two layers, whose middles are held while the interfaces relax, and the barriers are the mean of its two interfaces'."}, "check_against_measurements": {"summary": "The barrier for holes was compared with five measured junctions (Schafranek et al., 2011; Treske et al., 2015; Baniecki et al., 2017; Kim et al., 2019; Hoffmann et al., 2026), which are too few for a verdict. Two of the five are photoemission values that their authors think 0.3 and 0.4 eV too small, and two more junctions were left out since laboratories disagree. Its mean error was 0.58 eV in a value, more than the measured values' mean size of 0.34 eV, and 0.43 eV in a change between two junctions, which beats predicting no change (0.73 eV) only through one of the five. Two barriers calculated as 1.1 eV were measured as 0.16 and 0.30 eV, and one calculated as −0.54 eV as 0.15 eV. HSE06, which hadn't been chosen beforehand, did better on the same five, with 0.37 eV in a value and 0.16 eV in a change. The barrier for electrons did worse than predicting no change, with a mean error of 1.2 eV on six junctions, whose values were derived from valence offsets and gaps, or from tunnelling fits that their authors call underestimates (Kim et al., 2017 and 2019; Cho et al., 2021). Alloys and the gaps are unchecked.", "properties": {"barrier for holes": {"bar": "missed, with too few cases, an error in a change of 0.43 eV, against a bar of 0.35 and 0.73 for predicting no change, and an error in a value of 0.58 eV, against a bar of 0.17", "least_change_taken_as_resolved": "0.75 eV"}}, "failed": {"barrier for electrons": "an error in a change of 0.83 eV, against a bar of 0.13 and 0.27 for predicting no change"}}, "warnings": "An alloy is one small ordered cell, the interfaces are undoped, and the atoms don't vibrate. Whether a layer could be grown, or would relax its strain, separate or take another structure, is untested. Each bulk layer keeps a centre of inversion, so a ferroelectric is calculated unpolarised. The superlattice's free planes can polarise. In five junctions with a titanate, barring their moves in the plane changed the r²SCAN line-up by up to 0.05 eV. Relaxed in the DFT code's r²SCAN, eleven alloys' lattice constants lay from 0.1% below to 0.8% above the interpolated ones, so an alloy's strains can be out by that much. Two B cations in equal amounts are in rock-salt order, whose gap may be far from a random alloy's. The layers share an AO plane at one interface and a BO₂ plane at the other, and the barriers are the mean of the two. Those planes leave no charge even where the cations' valences differ, so any electron gas is left out.", "definitions": "The barrier for electrons is the second layer's conduction edge less the first's, and that for holes is the first's valence edge less the second's. Of the four methods, the last is the result, and the only one that the check against measurements speaks of. The substrate only sets the lattice in the plane. Strain is positive under tension, against a lattice that in an alloy is interpolated linearly between calculated ones.", "barriers_from_the_first_layer_into_the_second_eV": {"r²SCAN": {"electrons": -0.049, "holes": 0.013}, "HSE06": {"electrons": 0.095, "holes": -0.09}, "dielectric-dependent hybrid": {"electrons": 0.032, "holes": -0.294}, "that hybrid with spin–orbit coupling": {"electrons": -0.014, "holes": -0.291}}, "calculated_alignment": "between straddling and staggered, as one barrier is under 0.1 eV", "layers": [{"material": "SrSnO₃", "is_an_ordered_model_of_an_alloy": false, "strains_along_the_cell_vectors_in_the_plane_percent": [0.0, 0.0], "principal_strains_in_the_plane_percent": [0.0, 0.0], "strain_along_the_growth_percent": -0.06, "mean_bonds_A": {"Sn–O": 2.06}, "mean_B_O_B_angles_degrees": {"in the plane": 158.3, "across the plane": 158.1}, "electronic_permittivity_r2scan": 3.98, "share_of_exact_exchange": 0.251, "orbitals_of_the_edges_r2scan": {"valence": {"O 2p": 0.992, "Sr 4p": 0.006}, "conduction": {"O 2s": 0.236, "O 2p": 0.208, "Sn 5s": 0.456, "Sr 4s": 0.007, "Sr 5s": 0.092}}, "gap_eV": {"r²SCAN": 2.631, "HSE06": 3.542, "dielectric-dependent hybrid": 4.276, "that hybrid with spin–orbit coupling": 4.281}, "structure_before_relaxing_A": {"symbols": ["O", "O", "O", "O", "O", "O", "O", "O", "O", "O", "O", "O", "Sn", "Sn", "Sn", "Sn", "Sr", "Sr", "Sr", "Sr"], "cell": [[5.723, 0.0, 0.0], [0.0, 5.723, 0.0], [0.0, 0.0, 8.094]], "positions": [[1.287675, 1.573825, -0.202339], [4.149175, 1.287675, 0.202339], [1.573825, 4.435325, -0.202339], [4.435325, 4.149175, 0.202339], [0.286166, 0.0, 2.0235], [2.575334, 2.8615, 2.0235], [1.287675, 1.573825, 4.249339], [4.149175, 1.287675, 3.844661], [1.573825, 4.435325, 4.249339], [4.435325, 4.149175, 3.844661], [-0.286166, 0.0, 6.0705], [3.147666, 2.8615, 6.0705], [0.0, 0.0, 0.0], [2.8615, 2.8615, 0.0], [0.0, 0.0, 4.047], [2.8615, 2.8615, 4.047], [2.8615, 0.0, 2.0235], [0.0, 2.8615, 2.0235], [2.8615, 0.0, 6.0705], [0.0, 2.8615, 6.0705]]}, "structure_after_relaxing_A": {"symbols": ["O", "O", "O", "O", "O", "O", "O", "O", "O", "O", "O", "O", "Sn", "Sn", "Sn", "Sn", "Sr", "Sr", "Sr", "Sr"], "cell": [[5.723, 0.0, 0.0], [0.0, 5.723, 0.0], [0.0, 0.0, 8.089537]], "positions": [[1.243903, 1.615774, 7.803698], [4.105403, 1.245726, 0.285839], [1.617597, 4.477274, 7.803698], [4.479097, 4.107226, 0.285839], [0.38416, 0.076092, 2.022384], [2.47734, 2.937592, 2.022384], [1.243903, 1.615774, 4.330608], [4.105403, 1.245726, 3.758929], [1.617597, 4.477274, 4.330608], [4.479097, 4.107226, 3.758929], [5.33884, -0.076092, 6.067153], [3.24566, 2.785408, 6.067153], [0.0, 0.0, -0.0], [2.8615, 2.8615, -0.0], [-0.0, 0.0, 4.044769], [2.8615, 2.8615, 4.044769], [2.892675, -0.151391, 2.022384], [-0.031175, 2.710109, 2.022384], [2.830325, 0.151391, 6.067153], [0.031175, 3.012891, 6.067153]]}}, {"material": "KTa₀.₇₅Sb₀.₂₅O₃", "is_an_ordered_model_of_an_alloy": true, "strains_along_the_cell_vectors_in_the_plane_percent": [1.58, 1.58], "principal_strains_in_the_plane_percent": [1.58, 1.58], "strain_along_the_growth_percent": -0.6, "mean_bonds_A": {"Ta–O": 2.008, "Sb–O": 2.012}, "mean_B_O_B_angles_degrees": {"in the plane": 180.0, "across the plane": 180.0}, "electronic_permittivity_r2scan": 4.59, "share_of_exact_exchange": 0.218, "orbitals_of_the_edges_r2scan": {"valence": {"O 2p": 1.0}, "conduction": {"Ta 5d": 1.0}}, "gap_eV": {"r²SCAN": 2.594, "HSE06": 3.548, "dielectric-dependent hybrid": 4.014, "that hybrid with spin–orbit coupling": 3.977}, "structure_before_relaxing_A": {"symbols": ["O", "O", "O", "O", "O", "O", "O", "O", "O", "O", "O", "O", "Ta", "Ta", "Ta", "Sb", "K", "K", "K", "K"], "cell": [[5.723, 0.0, 0.0], [0.0, 5.723, 0.0], [0.0, 0.0, 7.892429]], "positions": [[1.287675, 1.573825, -0.197328], [4.149175, 1.287675, 0.197328], [1.573825, 4.435325, -0.197328], [4.435325, 4.149175, 0.197328], [0.286126, 0.0, 1.973107], [2.575374, 2.8615, 1.973107], [1.287675, 1.573825, 4.143542], [4.149175, 1.287675, 3.748887], [1.573825, 4.435325, 4.143542], [4.435325, 4.149175, 3.748887], [-0.286126, 0.0, 5.919322], [3.147626, 2.8615, 5.919322], [0.0, 0.0, 0.0], [2.8615, 2.8615, 0.0], [0.0, 0.0, 3.946214], [2.8615, 2.8615, 3.946214], [2.8615, 0.0, 1.973107], [0.0, 2.8615, 1.973107], [2.8615, 0.0, 5.919322], [0.0, 2.8615, 5.919322]]}, "structure_after_relaxing_A": {"symbols": ["O", "O", "O", "O", "O", "O", "O", "O", "O", "O", "O", "O", "Ta", "Ta", "Ta", "Sb", "K", "K", "K", "K"], "cell": [[5.723, 0.0, 0.0], [0.0, 5.723, 0.0], [8e-06, -3.1e-05, 7.919026]], "positions": [[1.431166, 1.431116, 7.919004], [4.291852, 1.431158, 2.1e-05], [1.431156, 4.291811, 7.919005], [4.291841, 4.291852, 2.2e-05], [1.5e-05, -2.5e-05, 1.978973], [2.861484, 2.861475, 1.979229], [1.427604, 1.427591, 3.959517], [4.2954, 1.427584, 3.959504], [1.427607, 4.295384, 3.959522], [4.295404, 4.295378, 3.959509], [5.722992, -6e-06, 5.940053], [2.861524, 2.861493, 5.939797], [-0.0, 0.0, 0.0], [2.8615, 2.8615, 0.0], [4e-06, -1.6e-05, 3.959513], [2.861504, 2.861484, 3.959513], [2.861499, -2.4e-05, 1.977919], [1e-05, 2.861486, 1.97793], [2.861508, -7e-06, 5.941106], [-3e-06, 2.861482, 5.941096]]}}], "superlattice": {"thicknesses_A": {"KTa₀.₇₅Sb₀.₂₅O₃": 21.8, "SrSnO₃": 26.3}, "atoms_held": [1, 3, 6, 8, 11, 14, 17, 20, 23, 26, 29, 31, 34, 36, 39, 42, 45, 48, 51, 53, 56, 59, 63, 66, 70, 73, 76, 79, 82, 85, 89, 92, 95, 98, 102, 105, 108, 111, 115, 118], "structure_before_relaxing_A": {"symbols": ["O", "O", "O", "O", "O", "O", "O", "O", "O", "O", "O", "O", "O", "O", "O", "O", "O", "O", "O", "O", "O", "O", "O", "O", "O", "O", "O", "O", "O", "O", "O", "O", "O", "Ta", "Ta", "Ta", "Ta", "Ta", "Ta", "Ta", "Ta", "Sb", "Sb", "Sb", "K", "K", "K", "K", "K", "K", "K", "K", "K", "K", "K", "O", "O", "O", "O", "O", "O", "O", "O", "O", "O", "O", "O", "O", "O", "O", "O", "O", "O", "O", "O", "O", "O", "O", "O", "O", "O", "O", "O", "O", "O", "O", "O", "O", "O", "O", "O", "O", "O", "O", "Sn", "Sn", "Sn", "Sn", "Sn", "Sn", "Sn", "Sn", "Sn", "Sn", "Sn", "Sn", "Sn", "Sr", "Sr", "Sr", "Sr", "Sr", "Sr", "Sr", "Sr", "Sr", "Sr", "Sr", "Sr", "Sr"], "cell": [[5.723, 0.0, 0.0], [0.0, 5.723, 0.0], [2.2e-05, -8.5e-05, 48.068317]], "positions": [[1.43118, 1.431062, 48.068295], [1.431166, 1.431116, 7.919004], [1.431174, 1.431085, 15.83803], [4.29186, 1.431127, 7.919047], [4.291868, 1.431096, 15.838073], [1.43117, 4.291757, 48.068296], [1.431156, 4.291811, 7.919005], [1.431164, 4.29178, 15.838031], [4.291849, 4.291821, 7.919048], [4.291857, 4.29179, 15.838074], [1.5e-05, 5.722975, 1.978973], [2.3e-05, 5.722944, 9.897999], [3.1e-05, 5.722913, 17.817025], [2.861484, 2.861475, 1.979229], [2.861492, 2.861444, 9.898255], [2.8615, 2.861413, 17.817281], [1.427604, 1.427591, 3.959517], [1.427612, 1.42756, 11.878543], [1.42762, 1.427529, 19.797569], [4.2954, 1.427584, 3.959504], [4.295408, 1.427553, 11.87853], [4.295416, 1.427522, 19.797556], [1.427607, 4.295384, 3.959522], [1.427615, 4.295353, 11.878548], [1.427623, 4.295322, 19.797574], [4.295404, 4.295378, 3.959509], [4.295412, 4.295347, 11.878535], [4.29542, 4.295316, 19.797561], [5.722992, -6e-06, 5.940053], [5.723, 5.722963, 13.859079], [2.861524, 2.861493, 5.939797], [2.861532, 2.861462, 13.858823], [2.86154, 2.861431, 21.777849], [0.0, 0.0, 0.0], [8e-06, 5.722969, 7.919026], [1.6e-05, 5.722938, 15.838052], [2.861508, 2.861469, 7.919026], [2.861516, 2.861438, 15.838052], [4e-06, 5.722984, 3.959513], [1.2e-05, 5.722953, 11.878539], [2e-05, 5.722922, 19.797565], [2.861504, 2.861484, 3.959513], [2.861512, 2.861453, 11.878539], [2.86152, 2.861422, 19.797565], [2.861499, 5.722976, 1.977919], [2.861507, 5.722945, 9.896945], [2.861515, 5.722914, 17.815971], [1e-05, 2.861486, 1.97793], [1.8e-05, 2.861455, 9.896956], [2.6e-05, 2.861424, 17.815982], [2.861508, -7e-06, 5.941106], [2.861516, 5.722962, 13.860132], [5.722997, 2.861482, 5.941096], [5.723005, 2.861451, 13.860122], [1.3e-05, 2.86142, 21.779148], [1.243925, 1.615689, 23.513867], [1.243925, 1.615689, 31.603404], [1.243925, 1.615689, 39.692941], [4.105425, 1.245641, 24.085545], [4.105425, 1.245641, 32.175082], [4.105425, 1.245641, 40.264619], [4.105403, 1.245726, 0.285839], [1.617619, 4.477189, 23.513867], [1.617619, 4.477189, 31.603404], [1.617619, 4.477189, 39.692941], [4.479119, 4.107141, 24.085545], [4.479119, 4.107141, 32.175082], [4.479119, 4.107141, 40.264619], [4.479097, 4.107226, 0.285839], [0.384182, 0.076007, 25.82209], [0.384182, 0.076007, 33.911627], [0.384182, 0.076007, 42.001164], [2.477362, 2.937507, 25.82209], [2.477362, 2.937507, 33.911627], [2.477362, 2.937507, 42.001164], [1.243925, 1.615689, 28.130314], [1.243925, 1.615689, 36.219851], [1.243925, 1.615689, 44.309388], [4.105425, 1.245641, 27.558635], [4.105425, 1.245641, 35.648172], [4.105425, 1.245641, 43.737709], [1.617619, 4.477189, 28.130314], [1.617619, 4.477189, 36.219851], [1.617619, 4.477189, 44.309388], [4.479119, 4.107141, 27.558635], [4.479119, 4.107141, 35.648172], [4.479119, 4.107141, 43.737709], [5.338862, 5.646823, 21.777322], [5.338862, 5.646823, 29.866859], [5.338862, 5.646823, 37.956396], [5.338862, 5.646823, 46.045933], [3.245682, 2.785323, 29.866859], [3.245682, 2.785323, 37.956396], [3.245682, 2.785323, 46.045933], [2.2e-05, 5.722915, 23.799706], [2.2e-05, 5.722915, 31.889243], [2.2e-05, 5.722915, 39.97878], [2.861522, 2.861415, 23.799706], [2.861522, 2.861415, 31.889243], [2.861522, 2.861415, 39.97878], [2.8615, 2.8615, -0.0], [2.2e-05, 5.722915, 27.844475], [2.2e-05, 5.722915, 35.934012], [2.2e-05, 5.722915, 44.023549], [2.861522, 2.861415, 27.844475], [2.861522, 2.861415, 35.934012], [2.861522, 2.861415, 44.023549], [2.892697, 5.571524, 25.82209], [2.892697, 5.571524, 33.911627], [2.892697, 5.571524, 42.001164], [5.691847, 2.710024, 25.82209], [5.691847, 2.710024, 33.911627], [5.691847, 2.710024, 42.001164], [2.830347, 0.151306, 21.777322], [2.830347, 0.151306, 29.866859], [2.830347, 0.151306, 37.956396], [2.830347, 0.151306, 46.045933], [0.031197, 3.012806, 29.866859], [0.031197, 3.012806, 37.956396], [0.031197, 3.012806, 46.045933]]}, "structure_after_relaxing_A": {"symbols": ["O", "O", "O", "O", "O", "O", "O", "O", "O", "O", "O", "O", "O", "O", "O", "O", "O", "O", "O", "O", "O", "O", "O", "O", "O", "O", "O", "O", "O", "O", "O", "O", "O", "Ta", "Ta", "Ta", "Ta", "Ta", "Ta", "Ta", "Ta", "Sb", "Sb", "Sb", "K", "K", "K", "K", "K", "K", "K", "K", "K", "K", "K", "O", "O", "O", "O", "O", "O", "O", "O", "O", "O", "O", "O", "O", "O", "O", "O", "O", "O", "O", "O", "O", "O", "O", "O", "O", "O", "O", "O", "O", "O", "O", "O", "O", "O", "O", "O", "O", "O", "O", "Sn", "Sn", "Sn", "Sn", "Sn", "Sn", "Sn", "Sn", "Sn", "Sn", "Sn", "Sn", "Sn", "Sr", "Sr", "Sr", "Sr", "Sr", "Sr", "Sr", "Sr", "Sr", "Sr", "Sr", "Sr", "Sr"], "cell": [[5.723, 0.0, 0.0], [0.0, 5.723, 0.0], [2.2e-05, -8.5e-05, 48.068317]], "positions": [[1.406216, 1.408436, 47.85022], [1.431166, 1.431116, 7.919004], [1.407414, 1.424864, 15.828067], [4.29186, 1.431127, 7.919047], [4.265889, 1.442263, 15.847429], [1.404348, 4.3342, 47.844351], [1.431156, 4.291811, 7.919005], [1.407339, 4.299136, 15.827056], [4.291849, 4.291821, 7.919048], [4.266696, 4.281788, 15.846884], [0.070911, 5.726714, 1.963324], [2.3e-05, 5.722944, 9.897999], [0.021326, 5.721582, 17.810356], [2.777657, 2.867707, 2.02198], [2.861492, 2.861444, 9.898255], [2.808287, 2.862636, 17.816952], [1.420093, 1.42691, 3.997164], [1.427612, 1.42756, 11.878543], [1.461085, 1.399185, 19.868063], [4.298123, 1.427751, 3.948711], [4.295408, 1.427553, 11.87853], [4.289409, 1.416643, 19.735909], [1.420374, 4.305471, 3.998162], [1.427615, 4.295353, 11.878548], [1.460193, 4.326214, 19.868308], [4.297628, 4.304958, 3.949553], [4.295412, 4.295347, 11.878535], [4.280232, 4.317114, 19.740384], [5.711175, 0.002686, 5.946832], [5.723, 5.722963, 13.859079], [2.872366, 2.863525, 5.942873], [2.861532, 2.861462, 13.858823], [3.014809, 2.83063, 21.716086], [-0.026014, 0.017948, 0.000242], [8e-06, 5.722969, 7.919026], [0.097061, 5.721389, 15.836504], [2.861508, 2.861469, 7.919026], [2.95113, 2.860423, 15.830294], [0.009129, 5.728008, 3.969535], [1.2e-05, 5.722953, 11.878539], [-0.017426, 5.728982, 19.80292], [2.858047, 2.866619, 3.960456], [2.861512, 2.861453, 11.878539], [2.871307, 2.87102, 19.785034], [2.859733, 5.731708, 1.988272], [2.861507, 5.722945, 9.896945], [2.878484, 5.725138, 17.797106], [-0.007225, 2.871818, 1.990373], [1.8e-05, 2.861455, 9.896956], [0.027123, 2.863814, 17.814163], [2.865321, 0.0023, 5.942972], [2.861516, 5.722962, 13.860132], [5.719026, 2.863919, 5.943216], [5.723005, 2.861451, 13.860122], [0.014132, 2.885134, 21.819763], [1.343789, 1.517814, 23.637413], [1.243925, 1.615689, 31.603404], [1.241081, 1.617846, 39.701715], [4.142598, 1.254605, 23.970809], [4.105425, 1.245641, 32.175082], [4.102761, 1.241125, 40.265187], [4.33756, 1.422512, 0.00498], [1.649862, 4.478199, 23.611053], [1.617619, 4.477189, 31.603404], [1.621127, 4.47883, 39.700286], [4.432747, 4.14791, 24.037622], [4.479119, 4.107141, 32.175082], [4.482503, 4.102424, 40.264618], [4.318017, 4.340324, -0.002118], [0.334996, 0.053292, 25.834996], [0.384182, 0.076007, 33.911627], [0.364157, 0.06679, 41.995103], [2.521347, 2.919606, 25.832865], [2.477362, 2.937507, 33.911627], [2.500639, 2.932452, 41.998989], [1.237016, 1.622098, 28.116986], [1.243925, 1.615689, 36.219851], [1.202914, 1.646027, 44.260172], [4.095272, 1.232611, 27.571765], [4.105425, 1.245641, 35.648172], [4.077938, 1.204809, 43.800082], [1.627379, 4.484698, 28.122099], [1.617619, 4.477189, 36.219851], [1.655064, 4.508336, 44.267599], [4.499094, 4.086182, 27.578907], [4.479119, 4.107141, 35.648172], [4.508816, 4.070561, 43.806597], [5.558232, 5.711236, 21.731104], [5.340983, 5.647283, 29.872432], [5.338862, 5.646823, 37.956396], [5.488828, 5.702708, 46.056324], [3.242885, 2.782647, 29.872095], [3.245682, 2.785323, 37.956396], [3.138857, 2.816377, 46.039706], [0.029368, 5.697746, 23.811345], [2.2e-05, 5.722915, 31.889243], [-0.002759, 5.721129, 39.973463], [2.854474, 2.850218, 23.808734], [2.861522, 2.861415, 31.889243], [2.864912, 2.859817, 39.974686], [2.862802, 2.87898, 0.002405], [-0.0056, 5.721074, 27.852116], [2.2e-05, 5.722915, 35.934012], [0.014535, 5.710045, 44.01424], [2.868491, 2.863276, 27.850216], [2.861522, 2.861415, 35.934012], [2.847497, 2.848016, 44.020584], [2.877865, 5.601558, 25.795103], [2.892697, 5.571524, 33.911627], [2.888274, 5.567468, 42.004779], [5.706311, 2.722509, 25.803556], [5.691847, 2.710024, 33.911627], [5.696866, 2.706693, 42.0061], [2.865672, 0.064798, 21.846667], [2.829915, 0.152839, 29.861588], [2.830347, 0.151306, 37.956396], [2.870948, 0.068565, 46.0737], [0.031464, 3.012085, 29.860022], [0.031197, 3.012806, 37.956396], [-0.011509, 2.924508, 46.075585]]}}, "run_times": ["r²SCAN relaxation of a strained layer in the DFT code, 4 runs (20 atoms): 24 to 66 s each on 16 vCPUs (AMD EPYC, Intel Xeon).", "r²SCAN bands and permittivity of a strained layer in the DFT code, 2 runs (20 atoms): 63 to 91 s each on 16 vCPUs (AMD EPYC, Intel Xeon).", "r²SCAN, HSE06, dielectric-dependent hybrid and spin–orbit levels of a strained layer in the DFT code, 2 runs (20 atoms): 103 to 184 s each on 16 vCPUs (Intel Xeon).", "r²SCAN relaxation of the superlattice (120 atoms): 292 s on 16 vCPUs (Intel Xeon)."]}